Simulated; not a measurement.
{"formula": "TlNdMgCl6", "space_group": "P-31c", "property": "band gap", "method": {"name": "HSE06, without phonons or spin–orbit coupling, but for the values that name the coupling", "program": "our DFT code"}, "notes": ["Real 4f levels can lie within the gap, and absorb light below it.", "In our tests on five halides of Tl or Pb, HSE06's gap with the coupling was 0.4 to 1.0 eV narrower than the measured one.", "The remaining notes are on the crystal's structure and ground state.", "Nd is calculated as trivalent, with its 4f electrons held in the core, so their moment and levels are left out. Its PAW file is pslibrary's, regenerated with an added f projector that was set by agreement with VASP.", "The ground state's values with spin–orbit coupling are our DFT code's without it, plus the changes that VASP finds in r²SCAN, since our DFT code can't add it with our PAW files that hold 4f electrons in the core."], "values": {"band_gap_eV": 5.05, "gap_type": "direct", "valence_top_at": "Γ", "conduction_bottom_at": "Γ", "least_direct_gap_eV": 5.05, "band_gap_with_spin_orbit_eV": 4.99, "least_direct_gap_with_spin_orbit_eV": 5.01}, "structure": {"cell": {"a": 6.892, "c": 13.158}, "sites": [["Tl", "2b", 0, 0, 0], ["Nd", "2c", "1/3", "2/3", 0.25], ["Mg", "2d", "2/3", "1/3", 0.25], ["Cl", "12i", 0.0252, 0.388, 0.6372]], "relaxed_in": "r²SCAN+rVV10", "starting_structure": "a calculated one from the Alexandria database"}, "ground_state": {"method": "r²SCAN+rVV10", "program": "our DFT code", "energy_above_hull_meV_per_atom": 77, "band_gap_eV": 4.38, "band_gap_with_spin_orbit_eV": 4.32, "magnetic_order_without_4f_moments": "none"}, "notes_on_the_results": {"notes": ["The gap with spin–orbit coupling is HSE06's, less the 0.06 eV that the coupling takes from the gap in VASP's r²SCAN on this structure. That is only an estimate. The least direct gap with it is estimated in the same way. The coupling can't be added in our DFT code, since our PAW files with 4f electrons in the core are only scalar-relativistic."], "on_the_method": {"known_error": "In our tests on ten ionic halides to which it gave 4 to 6 eV, HSE06 was 1.1 to 2.6 eV narrower than the measured band gap."}}, "run_times": {"this_property": ["Our DFT code, HSE06 single point with band energies (18 atoms, 12 k-points, bands at 4 k-points): 2.1 min on 16 vCPUs (Intel Xeon)."]}}